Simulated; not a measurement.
{"formula": "AgCu8Se6", "space_group": "R-3", "property": "optical response and colour of a metal", "method": {"name": "r²SCAN", "program": "dft", "known_error": "In our tests on 21 metals, its reflectance near 633 nm missed the measured one by 4 percentage points in the median, but by 19 to 28 in copper, TiN and AuAl₂, and in an earlier test by 38 in VN."}, "notes": ["The spectrum is that of independent particles, without local fields or spin–orbit coupling. The free electrons' damping isn't calculated, but taken as 0.1 eV. The transitions between bands are smeared by 0.1 eV, and their lifetimes, which would smooth peaks and dips, are left out.", "A reflectance is a flat surface's at normal incidence, and the colour is that of its mirror reflection in daylight. They and ε are means over polarisations. The film is free-standing and has that mean ε, and the sunlight is AM1.5G. The sphere is far smaller than the wavelength, and a value for a range is a mean over photon energy. The dip is the lowest clear local minimum from 390 to 750 nm, and its place is only rough.", "r²SCAN puts the filled d bands of Cu too high, so any transitions from them begin too low, in a true metal by some tenths of an eV.", "The lowest plasmon is taken as the first energy at which ε₁ rises through zero with an ε₂ under 2, or under 5 if that zero is sharp. The strongest peak of energy loss can lie far higher. Over 8 eV ε₁ often grazes zero, so the plasmon can be many eV wide, and another zero could have counted. Its energy hasn't been tested against measurement."], "values": {"unscreened_plasma_energy_of_free_electrons_eV": 2.47, "least_unscreened_plasma_energy_over_polarisations_eV": 1.57, "polarisation_of_plasmon_and_onset": "across c", "lowest_plasmon_eV": 16.29, "interband_onset_eV": null, "reflectance_percent": {"450 nm": 30, "550 nm": 25, "633 nm": 22, "650 nm": 24}, "permittivity_at_633_nm": {"ε1": 4.7, "ε2": 3.7}, "dip_in_reflectance": {"wavelength_nm": 610, "reflectance_percent": 21}, "interband_ε2": {"0.5 eV": 19, "0.75 eV": 6.6, "1 eV": 4.7, "1.25 eV": 5.4, "1.5 eV": 4.9, "2 eV": 3.3, "3 eV": 7.9, "5 eV": 6.8}, "colour_CIELAB": {"L*": 56, "a*": -1, "b*": -8, "C*": 9}, "sunlight_absorbed_by_an_opaque_piece_percent": 67, "daylight_through_a_10_nm_film_percent": 62, "width_of_hyperbolic_range_eV": 0.0, "absorption_of_a_small_sphere_in_water_um2_per_um3": {"400 to 700 nm": 11, "700 to 1350 nm": 12}, "mean_interband_ε2_from_800_to_2500_nm": 6.6}, "structure": {"cell": {"a": 6.803, "c": 20.821}, "sites": [["Ag", "3a", 0, 0, 0], ["Cu", "6c", 0, 0, 0.4357], ["Cu", "18f", 0.0151, 0.2843, 0.1379], ["Se", "18f", 0.0065, 0.6805, 0.7452]], "relaxed_in": "r²SCAN", "starting_structure": "a calculated one from the Alexandria database"}, "ground_state": {"method": "r²SCAN", "program": "dft", "energy_above_hull_meV_per_atom": 62, "magnetic_order": "none"}, "notes_on_the_results": {"notes": ["The free electrons' plasma energy is 2.47 eV (2.8 across c and 1.6 along c). The plasmon is given for light polarised across c, where the crystal conducts best. That polarisation's ε₁ first rises through zero at 1.16 eV, but with an ε₂ of 6.1 that is too damped to count as a plasmon. The lowest zero that is sharp, or has little loss, is the plasmon at 16.29 eV.", "Up to 8 eV, the mean ε₂ of the transitions between bands has a local peak of 8.6 at 4.4 eV. For light polarised across c, the ε₂ of the transitions between bands is already over 1 at 0.3 eV, the lowest energy that is looked at, so no onset is given. A clear window, in which it stays under 1 just above the plasmon, is looked for only where the plasmon lies under 5 eV.", "At 633 nm, depending on the polarisation, it reflects 20% across c and 26% along c, a contrast of 6 points.", "Between 0.5 and 5 eV, a small sphere of it in water absorbs with its most prominent peak at 1.04 eV, where its cross-section for each volume is 17 μm² per μm³ and ε is −3.3 + 5.5i for the polarisation that absorbs most. By 5 eV that cross-section has risen further, to 45. The sphere's plasmon needs ε₁ near −3.5 and a small ε₂.", "From 0.88 eV to 1.15 eV, ε₁ is negative for one polarisation and positive for another. But to count as hyperbolic it has to be larger in size than ε₂ in both, and no such range is 0.05 eV wide. Within that stretch it comes nearest at 1.06 eV, where ε is −2.7 + 5.5i across c and 1.9 + 3.9i along c."]}, "run_times": {"this_property": ["r²SCAN single point with independent-particle optics (15 atoms, 245 k-points, 216 bands, k·p interpolation between the k-points): 98 s on 16 vCPUs (Intel Xeon)."]}}